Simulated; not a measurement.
{"formula": "Mg3Ir2H12", "space_group": "Cm", "property": "relaxed structure and formation energy", "method": {"name": "r²SCAN", "program": "dft", "known_error": "On compounds other than oxides and halides in our tests, it missed measured formation enthalpies by 0.06 eV per atom and volumes by 1.6% on average. Its competing phases and elements may have used any of our builds. Put on one zero, their energies agreed within 0.13 meV per atom in nine of ten, but about one magnetic run in fifty ended in another state."}, "notes": ["A learned potential took the relaxation's first steps, and DFT finished it. No distortion of lower symmetry was looked for, except any that an order of spins or orbitals brings, so the crystal may be unstable against one.", "The values with spin–orbit coupling rest on a further run, with no atom moved. All the others leave it out.", "The hull is built from a list of measured and predicted phases of these elements, in the same method. Most of those were relaxed by a learned potential and then loosely by DFT, which in a few left the potential's cell as it was.", "In our tests the cohesive energies of 22 transition metals missed by 0.4 eV per atom on average, and a compound carries its elements' errors in proportion.", "The formation energy leaves out zero-point energy, which matters with so much hydrogen.", "A label such as Mg1 counts that element's sites, in the structure's order.", "The formation energy is relative to hcp Mg, fcc Ir and H₂ molecules.", "The gap in r²SCAN is typically 20 to 30% too narrow, by our tests."], "structure": {"cell": {"a": 8.06, "b": 4.666, "c": 8.211, "beta": 109.29}, "sites": [["Mg", "2a", 0, 0, 0], ["Mg", "2a", 0.24, 0, 0.7197], ["Mg", "2a", 0.475, 0, 0.4236], ["Ir", "2a", 0.359, 0, 0.0733], ["Ir", "2a", 0.8617, 0, 0.5899], ["H", "2a", 0.2356, 0, 0.1995], ["H", "2a", 0.4983, 0, 0.9656], ["H", "2a", 0.7139, 0, 0.6886], ["H", "2a", 1.0017, 0, 0.4808], ["H", "4b", 0.2376, 0.2558, 0.9531], ["H", "4b", 0.2471, 0.2583, 0.4511], ["H", "4b", 0.4795, 0.2452, 0.2058], ["H", "4b", 0.4771, 0.2502, 0.7206]], "relaxed_in": "r²SCAN", "before_relaxation": {"source": "a guess, made by putting other elements into another crystal's structure, and relaxing or resizing it with learned potentials", "space_group": "Cm", "cell": {"a": 8.137, "b": 4.583, "c": 8.138, "beta": 107.68}, "sites": [["Mg", "2a", 0, 0, 0], ["Mg", "2a", 0.2348, 0, 0.717], ["Mg", "2a", 0.4705, 0, 0.4221], ["Ir", "2a", 0.3533, 0, 0.0707], ["Ir", "2a", 0.8622, 0, 0.5867], ["H", "2a", 0.231, 0, 0.1999], ["H", "2a", 0.4871, 0, 0.9548], ["H", "2a", 0.7202, 0, 0.6934], ["H", "2a", 0.9991, 0, 0.4718], ["H", "4b", 0.2333, 0.2564, 0.9519], ["H", "4b", 0.2458, 0.2567, 0.4512], ["H", "4b", 0.475, 0.2449, 0.2021], ["H", "4b", 0.4788, 0.2493, 0.7151]]}}, "values": {"formation_energy_eV_per_atom": -0.403, "energy_above_hull_meV_per_atom": 0, "cohesive_energy_eV_per_atom": 3.19, "band_gap_eV": 3.73, "gap_is_direct": false, "least_direct_gap_eV": 3.81, "density_g_per_cm3": 5.35, "volume_Å3_per_atom": 8.57, "magnetic_order": "none", "formation_energy_with_spin_orbit_eV_per_atom": -0.401, "band_gap_with_spin_orbit_eV": 3.66, "least_direct_gap_with_spin_orbit_eV": 3.75, "dimensions_of_bonding": 3, "is_polar": true, "nearest_neighbours_Å": {"Ir–H": 1.64, "Mg–H": 2.06}, "neighbours": {"Mg1": "11 H at 2.06 to 2.52 Å", "Mg2": "12 H at 2.24 to 2.53 Å [MgH₁₂ cuboctahedron]", "Mg3": "10 H at 2.13 to 2.41 Å", "Ir1 and Ir2": "6 H at 1.64 to 1.66 Å [IrH₆ octahedron, angles 86 to 93°]", "H1 and H7": "1 Ir at 1.65 to 1.66 Å and 2 Mg at 2.06 to 2.18 Å", "H2, H3, H4, H5, H6 and H8": "1 Ir at 1.64 to 1.66 Å and 3 Mg at 2.24 to 2.53 Å"}, "shortest_distances_of_other_pairs_Å": {"Mg–Ir": 2.71, "Mg–Mg": 3.46}, "lowest_mixture_of_other_formulas": [{"formula": "Mg2IrH7", "space_group": "R-3m", "share_of_atoms": 0.882, "formation_energy_eV_per_atom": -0.379, "structure_is_from": "Alexandria"}, {"formula": "H2", "share_of_atoms": 0.088}, {"formula": "Ir", "share_of_atoms": 0.029}], "energy_above_that_mixture_meV_per_atom": -68}, "notes_on_the_results": {"notes": ["Through its 11 H, Mg1 shares faces with 3 Mg and 3 Ir, an edge with 1 Ir, and corners with 9 Mg. Through its 12 H, Mg2 shares faces with 5 Mg and 4 Ir, an edge with 1 Mg, and corners with 6 Mg. Through its 10 H, Mg3 shares faces with 2 Mg and 2 Ir, edges with 1 Mg and 2 Ir, and corners with 9 Mg. Through its 6 H, Ir1 shares faces with 5 Mg. Through its 6 H, Ir2 shares faces with 4 Mg, and edges with 3 Mg.", "Another structure of this formula, one built by analogy with a form of Ba₃Ir₂H₁₂, in space group C2, lies 38 meV per atom above the crystal.", "The relaxed crystal is itself among the listed phases, one built by analogy with a form of Ba₃Ir₂H₁₂.", "No moments survive from a start with parallel spins.", "The band gap is indirect, from a point near k = (0.13, 0.18, 0.4) to the zone-boundary point k = (0.5, 0.5, −0.5). The least direct gap lies at the zone-boundary point k = (1, 0, 0). Here k is in the reciprocal axes of the conventional cell."]}, "run_times": {"relaxation_and_ground_state": ["The learned potential PET-MAD, first guess at the structure, which DFT may not use (17 atoms): 12 s on 4 vCPUs (AMD EPYC).", "r²SCAN single point, 2 runs (17 atoms): 7 s (50 k-points) and 15 s (64 k-points, spin-polarised) on 4 vCPUs (AMD EPYC).", "r²SCAN single point (17 atoms, 256 k-points): 8 s on 16 vCPUs (AMD EPYC).", "r²SCAN relaxation (17 atoms, 64 k-points, 9 steps): 10 s on 16 vCPUs (AMD EPYC).", "r²SCAN single point with band energies, 2 runs (17 atoms, 64 k-points): 8 s (bands at 141 k-points) and 8 s (bands at 84 k-points) on 16 vCPUs (AMD EPYC).", "r²SCAN single point with band energies (17 atoms, 64 k-points, bands at 17 k-points): 12 s on 4 vCPUs (AMD EPYC).", "r²SCAN+SOC single point with band energies (17 atoms, 50 k-points, bands at 12 k-points): 12 s on 16 vCPUs (AMD EPYC).", "Together these used 15 vCPU-minutes."]}}